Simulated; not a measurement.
{"formula": "Mg2IrPd", "space_group": "P4/mmm", "property": "plasma frequency and Fermi velocity", "method": {"name": "r²SCAN", "program": "The DFT code and BoltzTraP2 26.3.1", "known_error": "In our tests on 28 metals, its plasma frequencies missed the measured ones by 13% in the median and were mostly too high, most of all in the magnets Fe and FeSn, at 1.7 and 2.6 times the measured."}, "notes": ["BoltzTraP2 interpolated the bands from 312 irreducible k-points. The sums over the Fermi surface are at 300 K, without spin–orbit coupling. The plasma frequency is Drude's, unscreened. All electrons are taken to have one mean free path λ, which isn't calculated. Correlations that make electrons heavier are left out."], "values": {"plasma_frequency_eV": 5.93, "rms_fermi_velocity_1e5_m_per_s": 8.62, "resistivity_times_mean_free_path_1e-16_ohm_m2": 12.9, "lowest_plasma_frequency_eV": 5.67, "highest_plasma_frequency_eV": 6.05, "resistivity_times_mean_free_path_along_best_axis_1e-16_ohm_m2": 12.2, "resistivity_times_mean_free_path_along_worst_axis_1e-16_ohm_m2": 14.4}, "structure": {"cell": {"a": 3.13, "c": 6.191}, "sites": [["Mg", "2g", 0, 0, 0.241], ["Ir", "1c", 0.5, 0.5, 0], ["Pd", "1d", 0.5, 0.5, 0.5]], "relaxed_in": "r²SCAN", "starting_structure": "a calculated one from the Alexandria database"}, "ground_state": {"method": "r²SCAN", "program": "dft", "energy_above_hull_meV_per_atom": 17, "magnetic_order": "none"}, "notes_on_the_results": {"notes": ["The plasma frequency is 6.05 eV in the ab plane and 5.67 along c, with a root mean square of 5.93. On their own k-mesh, these sums have 0.27 states per eV and atom at the Fermi level.", "The resistivity times λ is 12.2 × 10⁻¹⁶ Ω m² in the ab plane and 14.4 along c, with a harmonic mean of 12.9.", "The remaining notes are on the crystal's structure and ground state.", "Spin–orbit coupling takes the ground state's density of states at the Fermi level from 0.28 to 0.36 per eV per atom."]}, "run_times": {"this_property": ["r²SCAN single point with band energies, 3 runs (4 atoms, 810 k-points): from 10 s (bands at 126 k-points) to 11 s (bands at 312 k-points) on 4 vCPUs (Intel Xeon), summing to 31 s.", "BoltzTraP2, band interpolation and Boltzmann transport, 2 runs (4 atoms, 5 bands): 13 s (126 irreducible k-points) and 14 s (312 irreducible k-points) on 4 vCPUs (AMD EPYC).", "Together these used 3.9 vCPU-minutes."]}}